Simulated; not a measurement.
{"formula": "BaAl4Se7", "space_group": "Pc", "property": "relaxed structure and ground state", "method": {"name": "r²SCAN", "program": "dft", "in_general": "The crystal is relaxed with density functional theory in a plane-wave PAW code, using r²SCAN, a meta-GGA functional, with spin. DFT starts from a learned potential's guess (PET-MAD or PET-OMat) where that lies near the starting structure, and from the starting structure too where the guess goes far. A few collinear magnetic orders are tried wherever a moment survives, and the relaxation keeps the starting symmetry unless such an order lowers it. All this is at 0 K, for perfectly ordered crystals, without zero-point energy, spin–orbit coupling, a Hubbard U or long-range dispersion forces."}, "values": {"volume_Å3_per_atom": 26.81, "density_g_per_cm3": 4.12, "formation_energy_eV_per_atom": -1.296, "cohesive_energy_eV_per_atom": 4.14, "band_gap_eV": 2.98, "least_direct_gap_eV": 2.98, "magnetic_order": "none"}, "structure": {"cell": {"a": 7.696, "b": 6.575, "c": 14.841, "beta": 121.03}, "sites": [["Ba", "2a", 0, 0.1367, 0], ["Al", "2a", 0.0749, 0.353, 0.3187], ["Al", "2a", 0.3315, 0.128, 0.8228], ["Al", "2a", 0.5564, 0.3452, 0.3038], ["Al", "2a", 0.5653, 0.4805, 0.0434], ["Se", "2a", 0.0079, 0.007, 0.2722], ["Se", "2a", 0.2387, 0.4073, 0.5008], ["Se", "2a", 0.2412, 0.4701, 0.7405], ["Se", "2a", 0.467, 0.0203, 0.2262], ["Se", "2a", 0.5633, 0.1307, 0.0058], ["Se", "2a", 0.7457, 0.4753, 0.7371], ["Se", "2a", 0.7747, 0.3603, 0.4882]], "relaxed_in": "r²SCAN", "starting_structure": "a measured one from the Crystallography Open Database", "before_relaxation": {"space_group": "Pc", "cell": {"a": 7.556, "b": 6.452, "c": 14.574, "beta": 121.23}, "sites": [["Ba", "2a", 0, 0.1407, 0], ["Al", "2a", 0.0733, 0.3463, 0.3164], ["Al", "2a", 0.3305, 0.1349, 0.8208], ["Al", "2a", 0.5577, 0.3379, 0.304], ["Al", "2a", 0.5623, 0.4901, 0.0431], ["Se", "2a", 0.0007, 0.0005, 0.2641], ["Se", "2a", 0.236, 0.3924, 0.5004], ["Se", "2a", 0.2373, 0.4784, 0.7371], ["Se", "2a", 0.472, 0.0114, 0.2268], ["Se", "2a", 0.5533, 0.1367, 0.0043], ["Se", "2a", 0.7458, 0.474, 0.7389], ["Se", "2a", 0.775, 0.353, 0.4914]]}}, "measured": ["Measured at 93 K: a = 7.556 Å, b = 6.452 Å, c = 14.574 Å and β = 121.23° (Mei et al., Dalton Transactions, 2011; COD 7015593). The relaxed volume is 5.9% larger. In the measured cell, the relaxed fractional coordinates put every atom within 0.10 Å of its measured place."], "notes_on_the_results": {"notes": ["Relaxed BaAl₄Se₇: space group Pc, 24 atoms in the primitive cell, 26.81 Å³ per atom, 4.12 g/cm³", "Neighbours: Ba has 11 Se at 3.41 to 4.15 Å [1 more Se at 4.29 Å]. Al1, Al2, Al3 and Al4 have 4 Se at 2.35 to 2.48 Å [AlSe₄ tetrahedron, angles 99 to 126°]. Se1, Se2 and Se4 have 2 Al at 2.35 to 2.37 Å (101 to 104° apart) and 2 Ba (1 at 3.51 to 3.54 and 1 at 4.02 to 4.15 Å). Se3 and Se6 have 3 Al at 2.42 to 2.48 Å and 1 Ba at 4.01 to 4.02 Å. Se5 has 2 Al at 2.36 Å (101° apart) and 1 Ba at 3.41 Å. Se7 has 2 Al at 2.36 and 2.39 Å (102° apart) and 2 Ba at 3.66 and 3.70 Å. The shortest Al–Al distance is 3.64 Å.", "Formation energy: −1.296 eV per atom, from bcc Ba (space group Im-3m), fcc Al (space group Fm-3m) and trigonal Se (space group P3_121).", "Magnetism: no moments survive from a start with parallel spins.", "Band gap (r²SCAN): 2.98 eV, direct, at the zone-boundary point k = (0, 0.5, 0). Here k is in the reciprocal axes of the conventional cell."]}, "run_times": {"this_calculation": ["The learned potential PET-MAD, first guess at the structure, which DFT may not use (24 atoms): 9 s on 4 vCPUs (AMD EPYC).", "r²SCAN single point, 2 runs (24 atoms): 17 s (18 k-points, spin-polarised) and 26 s (64 k-points) on 16 vCPUs (AMD EPYC).", "r²SCAN relaxation (24 atoms, 18 k-points, 5 steps): 22 s on 16 vCPUs (AMD EPYC).", "r²SCAN single point with band energies, 2 runs (24 atoms, 18 k-points): 20 s (bands at 33 k-points) and 70 s (bands at 66 k-points) on 16 vCPUs (AMD EPYC).", "Together these used 42 vCPU-minutes."]}}